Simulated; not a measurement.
{"formula": "BaPO3F", "space_group": "P2_1/c", "property": "relaxed structure and formation energy", "method": {"name": "r²SCAN", "program": "dft", "known_error": "On oxides and halides in our tests, it missed measured formation enthalpies by 0.07 eV per atom and volumes by 1% on average. Its competing phases and elements may have used any of our builds. Put on one zero, their energies agreed within 0.13 meV per atom in nine of ten, but about one magnetic run in fifty ended in another state."}, "notes": ["A learned potential took the relaxation's first steps, and DFT finished it. No distortion of lower symmetry was looked for, except any that an order of spins or orbitals brings, so the crystal may be unstable against one.", "The hull is built from a list of measured and predicted phases of these elements, in the same method. Most of those were relaxed by a learned potential and then loosely by DFT, which in a few left the potential's cell as it was.", "A label such as Ba1 counts that element's sites, in the structure's order.", "The formation energy is relative to bcc Ba, black P (measured enthalpies usually start from red P or else from white P, which lies higher), O₂ molecules and F₂ molecules.", "Our list of phases has no other structure of this formula, so none was compared.", "The gap in r²SCAN is typically 20 to 30% too narrow, by our tests."], "structure": {"cell": {"a": 9.307, "b": 8.716, "c": 9.178, "beta": 104.63}, "sites": [["Ba", "4e", 0.0263, 0.1768, 0.1905], ["Ba", "4e", 0.4307, 0.6778, 0.7897], ["P", "4e", 0.2221, 0.5715, 0.0321], ["P", "4e", 0.2774, 0.0578, 0.9805], ["O", "4e", 0.114, 0.0932, 0.9164], ["O", "4e", 0.1446, 0.6873, 0.1074], ["O", "4e", 0.164, 0.5666, 0.8624], ["O", "4e", 0.3237, 0.5993, 0.4424], ["O", "4e", 0.3338, 0.1023, 0.1442], ["O", "4e", 0.3895, 0.5723, 0.0853], ["F", "4e", 0.1763, 0.0934, 0.5859], ["F", "4e", 0.3582, 0.1786, 0.8933]], "relaxed_in": "r²SCAN", "before_relaxation": {"source": "a calculated one from the Materials Project", "space_group": "P2_1/c", "cell": {"a": 9.409, "b": 8.844, "c": 9.375, "beta": 104.45}, "sites": [["Ba", "4e", 0.0277, 0.1766, 0.1923], ["Ba", "4e", 0.4318, 0.6785, 0.7903], ["P", "4e", 0.2221, 0.5727, 0.0315], ["P", "4e", 0.2775, 0.0566, 0.98], ["O", "4e", 0.1146, 0.0926, 0.917], ["O", "4e", 0.1446, 0.6873, 0.1062], ["O", "4e", 0.1656, 0.5679, 0.8637], ["O", "4e", 0.3248, 0.598, 0.4404], ["O", "4e", 0.3336, 0.0998, 0.1419], ["O", "4e", 0.3888, 0.5716, 0.0851], ["F", "4e", 0.1734, 0.0925, 0.5828], ["F", "4e", 0.3581, 0.1795, 0.8936]]}}, "values": {"formation_energy_eV_per_atom": -3.12, "energy_above_hull_meV_per_atom": 0, "cohesive_energy_eV_per_atom": 5.59, "band_gap_eV": 6.24, "gap_is_direct": true, "least_direct_gap_eV": 6.24, "density_g_per_cm3": 4.34, "volume_Å3_per_atom": 15.01, "magnetic_order": "none", "dimensions_of_bonding": 3, "is_polar": false, "nearest_neighbours_Å": {"P–O": 1.5, "P–F": 1.61, "Ba–O": 2.73}, "neighbours": {"Ba1": "9 O at 2.73 to 3.25 Å and 1 F at 2.75 Å [1 more F at 3.42 Å]", "Ba2": "9 O at 2.73 to 3.17 Å and 2 F at 2.89 and 3.32 Å [1 more F at 3.62 Å]", "P1 and P2": "3 O at 1.50 to 1.52 Å and 1 F at 1.61 to 1.62 Å", "O1, O2, O3, O5 and O6": "1 P at 1.51 to 1.52 Å and 3 Ba at 2.73 to 3.07 Å", "O4": "1 P at 1.50 Å and 3 Ba (1 at 2.73, 1 at 3.17 and 1 at 3.25 Å)", "F1": "1 P at 1.61 Å and 1 Ba at 2.75 Å", "F2": "1 P at 1.62 Å and 2 Ba at 2.89 and 3.32 Å"}, "shortest_distances_of_other_pairs_Å": {"Ba–P": 3.43}, "lowest_mixture_of_other_formulas": [{"formula": "BaP2O6", "space_group": "P2_1/c", "share_of_atoms": 0.75, "formation_energy_eV_per_atom": -2.737, "structure_is_from": "the Materials Project"}, {"formula": "BaF2", "space_group": "Fm-3m", "share_of_atoms": 0.25, "formation_energy_eV_per_atom": -4.183, "structure_is_from": "the Materials Project"}], "energy_above_that_mixture_meV_per_atom": -21}, "notes_on_the_results": {"notes": ["Through its 9 O and 1 F, Ba1 shares a face with 1 Ba, edges with 7 Ba and 3 P, and corners with 1 Ba and 4 P. Through its 9 O and 2 F, Ba2 shares faces with 3 Ba, edges with 5 Ba and 4 P, and corners with 1 Ba and 3 P. Through its 3 O and 1 F, P1 shares edges with 3 Ba, and corners with 4 Ba. Through its 3 O and 1 F, P2 shares edges with 4 Ba, and corners with 3 Ba.", "The relaxed crystal is itself among the listed phases, one from the Materials Project, and the Materials Project or the COD lists a sample in its space group.", "No moments survive from a start with parallel spins.", "The band gap is direct, at Γ. The valence bands are as high at a point near k = (0, 0.25, 0), to within 0.01 eV. Here k is in the reciprocal axes of the conventional cell."]}, "run_times": {"relaxation_and_ground_state": ["The learned potential PET-MAD, first guess at the structure, which DFT may not use (48 atoms): 17 s on 4 vCPUs (Intel Xeon).", "r²SCAN single point, 2 runs (48 atoms): 13 s (18 k-points, spin-polarised) and 19 s (60 k-points) on 16 vCPUs (AMD EPYC).", "r²SCAN relaxation (48 atoms, 18 k-points, 5 steps): 19 s on 16 vCPUs (AMD EPYC).", "r²SCAN single point with band energies, 2 runs (48 atoms, 18 k-points): 18 s (bands at 15 k-points) and 31 s (bands at 47 k-points) on 16 vCPUs (AMD EPYC).", "Together these used 28 vCPU-minutes."]}}